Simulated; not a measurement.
{"formula": "MnSc2Se4", "space_group": "Fd-3m", "property": "effective masses", "method": {"name": "r²SCAN without spin–orbit coupling or phonons, as the bare bands' conductivity masses, averaged over each edge's carriers at 300 K", "program": "The DFT code and BoltzTraP2 26.3.1", "known_error": "We have no test on magnets, whose masses depend strongly on the functional."}, "notes": ["The distance to the next band is the least at one k-point, among the states within 0.1 eV of the edge.", "The masses are averaged over magnetic domains.", "The moments are held in their order, which a real crystal may have lost at 300 K. Another order, even of nearly the same energy, can halve or double a heavy mass.", "The remaining notes are on the crystal's structure and ground state.", "r²SCAN can choose the wrong magnetic order, or give one to a crystal that really has none."], "caution": "The crystal's structure or ground state is in some doubt; see the notes after the results.", "structure": {"origin_choice": 2, "cell": {"a": 11.119}, "sites": [["Mn", "8a", 0.125, 0.125, 0.125], ["Sc", "16d", 0.5, 0.5, 0.5], ["Se", "32e", 0.2565, 0.2565, 0.2565]], "relaxed_in": "r²SCAN", "starting_structure": "a calculated one from the Materials Project"}, "values": {"electron_mass_mₑ": 0.68, "electron_density_of_states_mass_mₑ": 0.62, "effective_density_of_conduction_states_at_300_K_per_cm3": 1.2e+19, "distance_to_the_next_conduction_band_of_its_spin_eV": 0.15, "hole_mass_mₑ": 0.85, "hole_density_of_states_mass_mₑ": 1.3, "effective_density_of_valence_states_at_300_K_per_cm3": 3.6e+19, "distance_to_the_next_valence_band_of_its_spin_eV": 0.0}, "ground_state": {"method": "r²SCAN", "program": "dft", "energy_above_hull_meV_per_atom": 0, "magnetic_order": "antiferromagnetic"}, "notes_on_the_results": {"notes": ["The magnetic cell is twice as large as the crystal's primitive cell. That folds the bands, so the next band can be the same one, brought from another wavevector.", "The remaining notes are on the crystal's structure and ground state.", "Without a U, the gap in r²SCAN of a compound with moments on an open d shell can be several times too narrow."]}, "run_times": {"this_property": ["r²SCAN single point with band energies, 6 runs (28 atoms, 64 k-points, spin-polarised): from 54 s (bands at 24 k-points) to 7.1 min (bands at 320 k-points) on 16 vCPUs, summing to 22 min.", "BoltzTraP2, band interpolation and Boltzmann transport (28 atoms, 14 bands, 584 irreducible k-points): 8 s on 4 vCPUs (Intel Xeon).", "Together these used 6.0 vCPU-hours."]}}